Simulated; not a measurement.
{"step": "TiCl4* + AlH3* → AlH3Cl* + TiCl3*", "face": "γ-TiAl(110)", "about": "Part of a network of reactions for the thermal atomic layer deposition of TiAl on itself. The slab was cut from the crystal at rev-vdW-DF2's lattice (a = 2.808, c = 4.064 Å), and is 8.4 Å thick, with its lowest 57% of atoms held and Al outermost. Its indices are those of the usual four-atom cell, whose a is √2 times that one. In rev-vdW-DF2 it had the lowest surface energy, by only 1 to 3%, of 8 endings of 5 low-index faces that aren't polar, each in its smallest cell, at chemical potentials midway between those of the film's equilibria with its two neighbouring solids. In rev-vdW-DF2's tests of this slab with Cl, CO and an adatom, a finer k-mesh than the energies' moved an energy of adsorption by up to 0.02 eV (1.3%), a wider cell (where the site was the same) by 0.02 eV (1.4%), and more held layers by 0.09 eV (6.0%), where the percentages are of those energies' mean size. The film is taken to be this form of the crystal, though it may grow in another, or be amorphous. The clean slab has no moment in rev-vdW-DF2, but r²SCAN+rVV10 has a magnetic state that is 5 meV an atom lower, which isn't used.", "method": "Plane-wave PAW DFT in our DFT code. rev-vdW-DF2 made the structures and vibrations, from starts that learned potentials proposed, and r²SCAN+rVV10, optB88-vdW and RPBE are single points on those structures. optB88-vdW is close kin to rev-vdW-DF2, so their agreement shows little, and RPBE has no dispersion, so it binds large fragments too weakly. A star marks what is adsorbed. Each fragment is alone in its cell on a clean face, where a film that grows is crowded and rough. Energies are electronic, with no zero-point energy unless they say so. The slab is Al48Ti36, with its lowest 48 atoms held, in a cell of 1.37 nm² by 25 Å, with a dipole correction. Its k-mesh is 2×2 shifted for structures and 3×3 for energies, which are extrapolated from a Gaussian smearing of 0.2 eV. Each energy had a search for lower electronic states. rev-vdW-DF2's also tested for a magnet, and the other methods have spin only where it found one. Wavenumbers are with the slab held still, so by the reduced mass the stretch of a bond to one of its atoms is too low, by up to about half where that atom is much the lighter. Reactants and products are each at their lowest found, and apart, from runs that aren't among those timed here. For a metal complex that any cycle doses, a whole silane, H2, O2, O3 and N2O, that is only among the forms in which it lands from the gas. Atoms count as bonded within 1.22 times the sum of their covalent radii plus 0.1 Å, and hollows of different stacking aren't told apart.", "search": "The learned potential PET-MAD began 18 scans and 40 guesses with the bonds half made, and refined the lowest, which it also tried at 24 other places. Another learned potential climbed from 32 copies of the lowest tops. DFT tried 2 of the lowest paths, and a lower one may exist. Moves between sites and conformers are taken to be faster than the step. One calculator jumped between all these structures, which is the likely cause of any warning on its trajectory's energy.", "known_errors": ["Against 15 barriers of small molecules on Ru, Rh, Ir and NiAl, derived from measurements (three are those of functionals that match molecular beams, one of them RPBE), the mean absolute error was 0.41 eV (46% of the mean size) in rev-vdW-DF2, 0.50 (55%) in r²SCAN+rVV10, 0.35 (39%) in optB88-vdW and 0.16 (18%) in RPBE. On average rev-vdW-DF2 put the 7 from the gas 0.56 eV (77%) too low, the 5 splittings on the surface 0.29 eV (31%) too low and the 3 recombinations 0.28 eV (22%) too high. In rev-vdW-DF2, 29 differences between them of over 0.2 eV (0.87 on average) were 58% off, and 86% had the right sign. So rev-vdW-DF2 missed our pass mark (0.2 eV and 25%, with differences under 50% off and 85% right in sign). RPBE met it. Trends between faces are barely tested. No measured case had a halogen, a precursor or a large ligand, or was on Mo or a silicide.", "In all 26 whole reactions that were checked against tabulated enthalpies (of metal halides, carbonyls and RuO₄), all four methods put the way from the gaseous precursor to the film too far uphill, by a mean 1.6 to 1.9 eV a molecule (47% to 57% of the mean size). Their spread doesn't show this error, and how it's shared among the steps is unknown.", "A random 162 steps were searched again on PET-MAD alone, about three times as hard and from another seed. In rev-vdW-DF2 its top was over 0.1 eV lower (about 14% of a typical barrier) in 24, and that much higher in 11. Only 10 of the lower ones were converged saddles that lead to the products, and those were at most 0.5 eV lower.", "As a test of the program alone, VASP made r²SCAN+rVV10 single points on the same structures for 1099 steps of smaller fragments without spin. Its barriers differed from our DFT code's by a mean 0.004 eV (0.6% of their mean size), and by at most 0.03."], "outcome": "The top is a saddle that was converged on DFT's forces, with a negative curvature along its mode. DFT relaxations from its two sides gave the structures before and after it. Those could stop at 0.05 eV/Å, so either may be a shelf and no true minimum.", "top_above_the_reactants_eV": {"rev-vdW-DF2": 0.42, "r²SCAN+rVV10": 0.42, "optB88-vdW": 0.39, "RPBE": 0.5, "range": "0.11 eV, 25% of their mean size (0.03 eV without RPBE)"}, "reaction_energy_eV": {"rev-vdW-DF2": -0.12, "r²SCAN+rVV10": -0.13, "optB88-vdW": -0.14, "RPBE": -0.34, "range": "0.22 eV, 121% of their mean size (0.02 eV without RPBE)", "signs": "agree"}, "rates": {"about": "By transition-state theory, at kT/h over the highest in free energy of the top and the two sides, with no tunnelling, diffusion or count of equivalent paths. Where two fragments meet, a constant is per site, and is to be multiplied by both coverages. The adsorbate's atoms vibrate harmonically on a rigid slab, with imaginary modes and those under 50 cm⁻¹ raised to that, which understates the entropy of what is loosely bound.", "°C": [200, 300, 400], "forward": {"rev-vdW-DF2_zero_point_change_to_the_top_eV": 0.02, "rev-vdW-DF2_prefactor_over_the_top_at_300_°C_per_s": "3.5e+12", "log10_rate_constant_per_s": {"rev-vdW-DF2": [7.8, 8.6, 9.2], "r²SCAN+rVV10": [7.8, 8.7, 9.2], "optB88-vdW": [8.1, 8.9, 9.5], "RPBE": [7.0, 7.9, 8.6], "range": [1.1, 1.0, 0.9], "range_without_RPBE": [0.3, 0.3, 0.3]}}, "backward": {"rev-vdW-DF2_zero_point_change_to_the_top_eV": -0.01, "rev-vdW-DF2_prefactor_over_the_top_at_300_°C_per_s": "5.1e+11", "log10_rate_constant_per_s": {"rev-vdW-DF2": [6.0, 7.0, 7.7], "r²SCAN+rVV10": [5.9, 6.9, 7.6], "optB88-vdW": [6.2, 7.1, 7.8], "RPBE": [2.8, 4.3, 5.4], "range": [3.4, 2.8, 2.4], "range_without_RPBE": [0.3, 0.2, 0.2]}}}, "in_rev-vdW-DF2": {"apart": {"TiCl4*": "Ti to 4 Al and 1 Ti; Cl to 1 Al (×4)", "AlH3*": "Al to 2 Al and 2 Ti; H to 1 Al; H to 1 Al and 1 Ti", "AlH3Cl*": "Al to 4 Al and 1 Ti; H to 2 Ti; H to 1 Al (×2)", "TiCl3*": "Ti to 4 Al and 1 Ti; Cl to 1 Al (×3)"}, "along_the_path": {"before": {"eV_against_the_top_on_the_structures_mesh": -0.23, "parting_Ti1–Cl3_Å": 2.44, "forming_Cl3–Al6_Å": 3.51, "bonded": "Ti to 4 Al and 1 Ti; Cl to 1 Al (×4); Al to 2 Al and 1 Ti; H to 1 Al and 1 Ti; H to 1 Al"}, "top": {"eV_against_the_top_on_the_structures_mesh": 0.0, "parting_Ti1–Cl3_Å": 3.15, "forming_Cl3–Al6_Å": 2.42, "bonded": "Ti to 4 Al and 1 Ti; Cl to 1 Al (×4); Al to 3 Al and 1 Ti; H to 1 Al and 1 Ti; H to 1 Al"}, "after": {"eV_against_the_top_on_the_structures_mesh": -0.01, "parting_Ti1–Cl3_Å": 3.49, "forming_Cl3–Al6_Å": 2.34, "bonded": "Ti to 4 Al and 1 Ti; Cl to 1 Al (×4); Al to 3 Al and 1 Ti; H to 1 Al and 1 Ti; H to 1 Al"}}, "at_the_top": {"bonds_to_the_slab_Å": {"Ti1–Ti(s)": [2.71], "Ti1–Al(s)": [2.88, 2.91, 2.92, 2.99], "Cl2–Al(s)": [2.5], "Cl3–Al(s)": [2.42], "Cl4–Al(s)": [2.34], "Cl5–Al(s)": [2.37], "Al6–Al(s)": [2.58, 2.99, 3.15], "Al6–Ti(s)": [2.85], "H8–Ti(s)": [1.83], "H8–Al(s)": [1.83], "H9–Al(s)": [1.78]}, "own_bonds_Å": {"Ti1–Cl2": 2.35, "Ti1–Cl4": 2.43, "Ti1–Cl5": 2.39, "Cl3–Al6": 2.42, "Al6–H7": 1.59, "Al6–H8": 1.84, "Al6–H9": 1.74}, "bader_charge_e": -2.68, "bader_charges_e": {"Ti1": 1.13, "Cl2": -0.72, "Cl3": -0.85, "Cl4": -0.76, "Cl5": -0.74, "Al6": 1.79, "H7": -0.69, "H8": -0.96, "H9": -0.9}, "work_function_eV": {"clean": 4.29, "with_it": 4.73}, "d_band_centre_of_the_bonded_atoms_when_clean_eV": 1.13, "largest_move_of_a_slab_atom_Å": 0.22, "wavenumbers_cm-1": "21i 61 80 84 105 128 139 142 155 168 175 193 203 216 263 278 294 348 395 462 500 587 1140 1191 1272 1419 1863", "structure_Å": "Ti1 0.00 0.00 1.56; Cl2 -1.19 -1.82 2.44; Cl3 2.57 -1.61 2.42; Cl4 -1.73 1.47 2.43; Cl5 1.61 1.56 2.39; Al6 4.54 -0.41 1.67; H7 4.74 0.64 2.85; H8 3.32 0.21 0.45; H9 5.86 -1.53 1.88; Ti(s) -0.01 -0.05 -1.15; Al(s) 2.08 -1.53 0.05; Al(s) -2.04 -1.51 0.11; Al(s) 2.03 1.45 0.06; Al(s) -2.09 1.37 0.13; Ti(s) 4.20 -0.05 -1.14; Al(s) 6.29 -1.54 0.15; Al(s) 6.24 1.39 0.01"}}, "doubts": ["Some of these results are doubtful; see the notes after them."], "notes_on_the_results": {"doubts": ["AlH3Cl* is 0.11 eV higher in rev-vdW-DF2 in the lowest pose found with no bond past the usual limit.", "TiCl3* has a moment, but r²SCAN+rVV10 would make the whole slab a magnet. So that method ran without spin, and its energy includes rev-vdW-DF2's change with spin, of -0.01 eV.", "TiCl3* has a moment in RPBE that differs from rev-vdW-DF2's by over 2 μB, so that energy may include the slab's own magnetism."]}, "run_times": ["a search for a fragment's poses with the learned potential PET-MAD (89 atoms): 2,151 s on 16 vCPUs (Intel Xeon).", "a search for a step's saddles with the learned potential PET-MAD (93 atoms): 1,240 s on 16 vCPUs (AMD EPYC).", "rev-vdW-DF2 search for a saddle and its ends in our DFT code, with the learned potential PET-MAD choosing the steps (93 atoms): 506 s on 16 vCPUs (AMD EPYC).", "rev-vdW-DF2 relaxation of a slab in our DFT code (84 atoms): 24 s on 16 vCPUs (AMD EPYC).", "rev-vdW-DF2 single point on a slab in our DFT code, with a search for lower electronic states, 3 runs (84 to 93 atoms): 22 to 271 s each on 16 vCPUs (AMD EPYC).", "r²SCAN+rVV10 single point on a slab in our DFT code, with a search for lower electronic states, 2 runs (84 to 93 atoms): 85 to 176 s each on 16 vCPUs (AMD EPYC, Intel Xeon).", "optB88-vdW single point on a slab in our DFT code, with a search for lower electronic states, 2 runs (84 to 93 atoms): 35 to 160 s each on 16 vCPUs (AMD EPYC, Intel Xeon).", "RPBE single point on a slab in our DFT code, with a search for lower electronic states, 2 runs (84 to 93 atoms): 26 to 77 s each on 16 vCPUs (AMD EPYC, Intel Xeon).", "searches for saddles and their ends with a learned potential, and not DFT (93 atoms): 29 s on one shared H100.", "rev-vdW-DF2 force constants of an adsorbate by finite differences in our DFT code, 2 runs (93 atoms): 416 to 450 s each on 16 vCPUs (AMD EPYC)."]}